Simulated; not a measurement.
{"formula": "K3PtHS2O6Cl2", "space_group": "Cmc2_1", "property": "effective masses", "method": {"name": "r²SCAN without spin–orbit coupling or phonons, as the bare bands' conductivity masses, averaged over each edge's carriers at 300 K", "program": "The DFT code and BoltzTraP2 26.3.1"}, "notes": ["A carrier's mass is the harmonic mean over directions.", "The distance to the next band is the least at one k-point, among the states within 0.1 eV of the edge.", "A density-of-states mass gives the effective density of states at 300 K, and can lie under the conductivity mass where a band isn't parabolic.", "Spin–orbit coupling on its heavy atoms can change the masses markedly.", "Values are capped at 50 mₑ. A heavier mass is only rough, and the interpolation's noise can make it far too light.", "Coordinates of k are in the reciprocal axes of the conventional cell.", "The remaining notes are on the crystal's structure and ground state.", "In our tests on compounds of Rh, Ir, Pd, Pt or Au with oxygen or a halogen, the gap in r²SCAN was typically 30 to 50% narrower than HSE06's, which may itself be too wide.", "With spin–orbit coupling a gap in r²SCAN is usually too narrow, so it needn't be nearer the real one than the gap without."], "caution": "Some of these results are doubtful; see the notes after them.", "structure": {"cell": {"a": 15.078, "b": 10.445, "c": 7.046}, "sites": [["K", "4a", 0, 0.1244, 0], ["K", "8b", 0.2211, 0.3582, 0.1835], ["Pt", "4a", 0, 0.2472, 0.5341], ["H", "4a", 0, 0.4883, 0.7551], ["S", "8b", 0.1093, 0.3505, 0.6858], ["Cl", "8b", 0.1107, 0.1188, 0.3779], ["O", "8b", 0.0789, 0.4836, 0.7488], ["O", "8b", 0.131, 0.2746, 0.8572], ["O", "8b", 0.189, 0.3703, 0.5697]], "relaxed_in": "r²SCAN", "starting_structure": "a measured one from the Crystallography Open Database"}, "values": {"electron_mass_mₑ": 1.4, "electron_masses_by_direction_mₑ": {"along a": 0.83, "along c": 1.9, "along b": 2.3}, "electron_density_of_states_mass_mₑ": 1.4, "effective_density_of_conduction_states_at_300_K_per_cm3": 4.1e+19, "conduction_bottom_at": "zone-boundary point k = (1, 0, 0)", "distance_to_the_next_conduction_band_eV": 0.26, "hole_mass_mₑ": 21, "hole_masses_by_direction_mₑ": {"along c": 8.1, "along b": "over 50", "along a": "over 50"}, "hole_density_of_states_mass_mₑ": 11, "effective_density_of_valence_states_at_300_K_per_cm3": 9.6e+20, "valence_top_at": "Γ", "distance_to_the_next_valence_band_eV": 0.0}, "ground_state": {"method": "r²SCAN", "program": "dft", "energy_above_hull_meV_per_atom": 46, "magnetic_order": "none"}, "notes_on_the_results": {"notes": ["Holes, whose edge lies at Γ: 8.06 mₑ along c, 55 along b and 320 along a, with a harmonic mean of 20.6. Their density-of-states mass, with all bands and valleys, is 11.3 mₑ. At the edge's own wavevector, the next band lies 0.24 eV lower. Among the states within 0.1 eV of the edge, that vertical distance falls to zero.", "With spin–orbit coupling the valence top is at a point near k = (0.33, 0.17, 0), so the holes' masses may differ from these."], "on_the_method": {"known_error": "We have no test on bands as narrow as its holes', whose masses depend strongly on the functional, and whose real carriers often hop as small polarons."}}, "run_times": {"this_property": ["r²SCAN single point with band energies, 5 runs (30 atoms, 24 k-points): from 18 s (bands at 24 k-points) to 1.8 min (bands at 320 k-points) on 16 vCPUs (AMD EPYC), summing to 6.5 min.", "BoltzTraP2, band interpolation and Boltzmann transport (30 atoms, 8 bands, 268 irreducible k-points): 3 s on 4 vCPUs (Intel Xeon).", "Together these used 1.7 vCPU-hours."]}}